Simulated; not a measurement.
{"formula": "Pb4La2O7", "space_group": "P-1", "property": "effective masses", "method": {"name": "r²SCAN+rVV10 without spin–orbit coupling or phonons, as the bare bands' conductivity masses, averaged over each edge's carriers at 300 K", "program": "The DFT code and BoltzTraP2 26.3.1", "known_error": "In our tests against HSE06 with spin–orbit coupling, r²SCAN's mean masses were 8% off for the electrons of 12 semiconductors and 13% off for the holes of nine, which were mostly too light."}, "notes": ["A carrier's mass is the harmonic mean over directions.", "The distance to the next band is the least at one k-point, among the states within 0.1 eV of the edge.", "Spin–orbit coupling on its heavy atoms can change the masses markedly.", "Coordinates of k are in the reciprocal axes of the conventional cell.", "The remaining notes are on the crystal's structure and ground state.", "The gap in r²SCAN+rVV10 is typically 20 to 30% too narrow, by our tests."], "structure": {"cell": {"a": 7.681, "b": 7.69, "c": 10.159, "alpha": 72.51, "beta": 84.32, "gamma": 62.06}, "sites": [["Pb", "2i", 0.1349, 0.0562, 0.1614], ["Pb", "2i", 0.1709, 0.5573, 0.1882], ["Pb", "2i", 0.3155, 0.3972, 0.846], ["Pb", "2i", 0.351, 0.9262, 0.8129], ["La", "2i", 0.0016, 0.2623, 0.4675], ["La", "2i", 0.4898, 0.7623, 0.4658], ["O", "2i", 0.0372, 0.3507, 0.2051], ["O", "2i", 0.1334, 0.9408, 0.3862], ["O", "2i", 0.1436, 0.2431, 0.8048], ["O", "2i", 0.1873, 0.463, 0.4138], ["O", "2i", 0.3336, 0.0221, 0.5878], ["O", "2i", 0.3522, 0.5415, 0.6286], ["O", "2i", 0.454, 0.9278, 0.2037]], "relaxed_in": "r²SCAN+rVV10", "starting_structure": "a measured one from the Crystallography Open Database"}, "values": {"electron_mass_mₑ": 0.88, "electron_masses_by_direction_mₑ": {"at 5° from [1−10]": 0.53, "at 6° from [110]": 0.68, "normal to the ab plane": 26}, "electron_mass_within_layers_mₑ": 0.59, "electron_density_of_states_mass_mₑ": 2.8, "effective_density_of_conduction_states_at_300_K_per_cm3": 1.2e+20, "conduction_bottom_at": "near k = (0.2, −0.17, 0)", "distance_to_the_next_conduction_band_eV": 0.02, "hole_mass_mₑ": 2.1, "hole_masses_by_direction_mₑ": {"at 11° from [101]": 1.3, "at 16° from the normal to the ac plane": 2.6, "at 16° from [10−1]": 4.5}, "hole_mass_within_layers_mₑ": 2.1, "hole_density_of_states_mass_mₑ": 2.8, "effective_density_of_valence_states_at_300_K_per_cm3": 1.2e+20, "valence_top_at": "zone-boundary point k = (0, 0, 0.5)", "distance_to_the_next_valence_band_eV": 0.08}, "ground_state": {"method": "r²SCAN+rVV10", "program": "dft", "energy_above_hull_meV_per_atom": 0, "magnetic_order": "none"}, "run_times": {"this_property": ["r²SCAN+rVV10 single point with band energies, 6 runs (26 atoms, 18 k-points): from 8 s (bands at 1 k-point) to 62 s (bands at 320 k-points) on 16 vCPUs (AMD EPYC), summing to 4.1 min.", "BoltzTraP2, band interpolation and Boltzmann transport (26 atoms, 7 bands, 594 irreducible k-points): 5 s on 4 vCPUs (AMD EPYC).", "Together these used 66 vCPU-minutes."]}}